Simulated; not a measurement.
{"formula": "Rb2Pd3Se4", "space_group": "Fddd", "property": "self-trapping of a carrier as a small polaron", "of": {"carrier": "electron"}, "method": {"name": "r²SCAN+rVV10 supercell at one k-point, searched from several distortions in PBEsol, with the carrier's self-interaction avoided by taking its energy from an orbital of the distorted, neutral cell and its forces from a run with a twentieth of it", "program": "VASP 6.6.1, with our DFT code for the permittivities", "known_error": "In 34 cases in oxides and halides, of which only three were free holes, it agreed with measurement on whether a carrier traps itself."}, "notes": ["A starting distortion around a single atom was calculated for Pd, and for no other element."], "caution": "The crystal's structure or ground state is in some doubt; see the notes after the results.", "structure": {"origin_choice": 2, "cell": {"a": 6.36, "b": 11.051, "c": 26.861}, "sites": [["Rb", "16g", 0.125, 0.125, 0.5502], ["Pd", "8a", 0.125, 0.125, 0.125], ["Pd", "16g", 0.125, 0.125, 0.3746], ["Se", "32h", 0.1217, 0.2914, 0.0637]], "relaxed_in": "r²SCAN+rVV10", "starting_structure": "a calculated one from the Materials Project"}, "values": {"trapping_energy_eV": 0.0}, "ground_state": {"method": "r²SCAN+rVV10", "program": "our DFT code", "energy_above_hull_meV_per_atom": 0, "magnetic_order": "none"}, "notes_on_the_results": {"notes": ["The supercell has 54 atoms, and its images lie 11.0 Å apart. In that cell, at one mean-value k-point, away from Γ, VASP relaxed three starting distortions with PBEsol, in which none bound the electron, and then the likeliest of them with r²SCAN+rVV10. In r²SCAN+rVV10, at that k-point, the undistorted cell's lowest empty orbital is 57% on Pd, 36% on Se and 7% on Rb, counting only what lies within spheres about the atoms, which would miss much of it if it is s-like.", "No self-trapped electron was found. From the likeliest starting structure it spread too far to count as localised in both functionals, even when the forces that it exerts on the atoms were artificially increased. So the trapping energy is given as 0. A large polaron, wider than the cell, isn't ruled out.", "The remaining notes are on the crystal's structure and ground state.", "At its size, the gap in r²SCAN+rVV10 is typically 20 to 40% too narrow, by our tests, and can be under half the real one."]}, "run_times": {"this_property": ["Our DFT code, r²SCAN single point, 2 runs (18 atoms): 17 s (20 k-points) and 32 s (96 k-points) on 4 vCPUs (AMD EPYC).", "Our DFT code, r²SCAN single point with band energies, 3 runs (18 atoms, 20 k-points): from 12 s (bands at 34 k-points) to 15 s (bands at 43 k-points) on 16 vCPUs (AMD EPYC), summing to 40 s.", "Our DFT code, r²SCAN DFPT Γ-point phonons, permittivity and Born charges with their ground state (18 atoms, 75 k-points, further k-points of its own for the field's response): 2.0 min on 16 vCPUs (AMD EPYC).", "pydefect, finite-size charge corrections: 3 s on 4 vCPUs (AMD EPYC)."]}}